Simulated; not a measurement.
{"formula": "La2AgGa3", "space_group": "Fmmm", "property": "relaxed structure and formation energy", "method": {"name": "r²SCAN", "program": "dft", "known_error": "On alloys and other crystals with few anions or none in our tests, it missed measured formation enthalpies by 0.05 eV per atom and volumes by 1.5% on average. Its competing phases and elements may have used any of our builds. Put on one zero, their energies agreed within 0.13 meV per atom in nine of ten, but about one magnetic run in fifty ended in another state."}, "notes": ["A learned potential took the relaxation's first steps, and DFT finished it. No distortion of lower symmetry was looked for, except any that an order of spins or orbitals brings, so the crystal may be unstable against one.", "The hull is built from a list of measured and predicted phases of these elements, in the same method. Most of those were relaxed by a learned potential and then loosely by DFT, which in a few left the potential's cell as it was.", "In our tests the cohesive energies of 22 transition metals missed by 0.4 eV per atom on average, and a compound carries its elements' errors in proportion.", "The states at the Fermi level are averaged over about 0.1 eV.", "A label such as La1 counts that element's sites, in the structure's order.", "The formation energy is relative to double hcp La, fcc Ag and α-Ga."], "structure": {"cell": {"a": 8.375, "b": 8.962, "c": 15.49}, "sites": [["La", "8f", 0.25, 0.25, 0.25], ["La", "8g", 0.2393, 0, 0], ["Ag", "8i", 0, 0, 0.168], ["Ga", "8i", 0, 0, 0.338], ["Ga", "16m", 0, 0.2415, 0.4187]], "relaxed_in": "r²SCAN", "before_relaxation": {"source": "a calculated one from the Alexandria database", "space_group": "Fmmm", "cell": {"a": 8.047, "b": 9.125, "c": 15.82}, "sites": [["La", "8f", 0.25, 0.25, 0.25], ["La", "8g", 0.2392, 0, 0], ["Ag", "8i", 0, 0, 0.1687], ["Ga", "8i", 0, 0, 0.3378], ["Ga", "16m", 0, 0.2433, 0.4178]]}}, "values": {"formation_energy_eV_per_atom": -0.658, "energy_above_hull_meV_per_atom": 34, "cohesive_energy_eV_per_atom": 3.87, "band_gap_eV": 0.0, "states_at_fermi_level_per_eV_per_atom": 0.68, "unenhanced_sommerfeld_coefficient_mJ_per_K2_per_mol_of_atoms": 1.61, "density_g_per_cm3": 6.8, "volume_Å3_per_atom": 24.22, "magnetic_order": "none", "dimensions_of_bonding": 3, "is_polar": false, "nearest_neighbours_Å": {"Ga–Ga": 2.5, "Ag–Ga": 2.63, "La–Ag": 3.28}, "neighbours": {"La1": "4 Ag at 3.32 Å and 8 Ga (4 at 3.35 and 4 at 3.36 Å)", "La2": "2 Ag at 3.28 Å, 10 Ga (4 at 3.31, 4 at 3.32 and 2 at 3.33 Å) and 1 La at 4.01 Å", "Ag": "3 Ga (1 at 2.63 and 2 at 2.68 Å) and 6 La (2 at 3.28 and 4 at 3.32 Å)", "Ga1": "2 Ga at 2.50 Å, 1 Ag at 2.63 Å and 6 La (2 at 3.33 and 4 at 3.36 Å)", "Ga2": "2 Ga at 2.50 and 2.52 Å, 1 Ag at 2.68 Å and 6 La (2 at 3.31, 2 at 3.32 and 2 at 3.35 Å)"}, "lowest_mixture_of_other_formulas": [{"formula": "LaGa2", "space_group": "P6/mmm", "share_of_atoms": 0.5, "formation_energy_eV_per_atom": -0.819, "structure_is_from": "the Materials Project"}, {"formula": "LaAgGa", "space_group": "Imm2", "share_of_atoms": 0.5, "formation_energy_eV_per_atom": -0.565, "structure_is_by_analogy": true}], "energy_above_that_mixture_meV_per_atom": 34}, "notes_on_the_results": {"notes": ["Another structure of this formula, one built by analogy with a form of Y₂AgGa₃, in space group P3m1, lies 22 meV per atom above the crystal.", "No lower state came from starting with parallel or opposed spins."]}, "run_times": {"relaxation_and_ground_state": ["The learned potential PET-MAD, first guess at the structure, which DFT may not use (12 atoms): 16 s on 4 vCPUs (AMD EPYC).", "r²SCAN single point, 8 runs (12 atoms): from 10 s (128 k-points, light settings) to 31 s (128 k-points, spin-polarised, light settings) on 4 vCPUs (AMD EPYC), summing to 2.6 min.", "r²SCAN single point, 4 runs (spin-polarised, light settings): from 18 s (12 atoms, 128 k-points) to 33 s (24 atoms, 72 k-points) on 16 vCPUs (AMD EPYC), summing to 1.7 min.", "r²SCAN relaxation (12 atoms, 147 k-points, 6 steps): 19 s on 16 vCPUs (AMD EPYC).", "r²SCAN single point with band energies (12 atoms, 189 k-points, bands at 137 k-points): 15 s on 16 vCPUs (AMD EPYC).", "Together these used 48 vCPU-minutes."]}}